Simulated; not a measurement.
{"formula": "Fe2N", "space_group": "P-31m", "property": "dilute substitutional solute", "of": {"solute": "Pt"}, "method": {"name": "r²SCAN supercell, relaxed in a fixed cell and corrected for its strain", "program": "dft", "known_error": "In pure non-magnetic metals, plain r²SCAN missed 22 measured heats of solution by 0.13 eV on average and up to 0.5, 32 changes of volume by 0.6 Å³ and up to 3.8, with transition metals' the worst, and 18 bindings with a vacancy by 0.07 eV and up to 0.2, and all three heats at saturation were 0.3 to 0.7 eV too high; no compound was checked; no magnet was checked in this functional."}, "notes": ["One atom of Pt took the place of one of Fe or N in a ferrimagnetic supercell of 72 atoms that repeats every 9.5 Å, and the atoms were relaxed in the fixed cell. Each of four unlike sites was calculated.", "An element's sites are numbered in the order in which the structure lists them.", "The remaining notes are on the crystal's structure and ground state.", "r²SCAN can give a metal moments that are too large, or that the real one lacks, and can choose the wrong order."], "caution": "The crystal's structure or ground state is in some doubt; see the notes after the results.", "values": {"replaces": "Fe", "heat_of_solution_from_its_element_eV": 1.28, "chemical_potential_of_the_replaced_atom_for_that_heat_from_its_element_eV": -0.04, "heat_of_solution_at_saturation_eV": 2.06, "change_of_volume_Å3_per_solute_atom": 7.9}, "structure": {"cell": {"a": 4.902, "c": 4.362}, "sites": [["Fe", "6k", 0.3426, 0, 0.2384], ["N", "1a", 0, 0, 0], ["N", "2d", "1/3", "2/3", 0.5]], "relaxed_in": "r²SCAN", "starting_structure": "a calculated one from the Materials Project"}, "ground_state": {"method": "r²SCAN", "program": "dft", "energy_above_hull_meV_per_atom": 108, "magnetic_order": "ferrimagnetic", "kind_of_order_is_decided_in_this_method": false}, "notes_on_the_results": {"notes": ["Its heat of solution on Fe is 1.28 eV, counted from fcc Pt (space group Fm-3m). By these energies the host lies above a mixture of other phases, and so can't grow in equilibrium. The conditions that those would set stand in for its growth, with a chemical potential, counted from the element at 0 K, of −0.04 eV for Fe. Those conditions are richer in its gas than 1 bar at 1000 K, so that limit isn't kept here. The heat would be 1.29 eV on Fe, 2.33 eV on N1 and 2.68 eV on N2. At saturation the heat on Fe is 2.06 eV, with chemical potentials, counted from the elements at 0 K, of −0.78 eV for Pt and −0.04 eV for Fe, in equilibrium with solid Fe₈N from the Materials Project, solid FeN from the Materials Project and solid Fe₈Pt from our own calculations. That heat depends on how stable solid Fe₈Pt really is, for which only a predicted structure was used. The higher the heat at saturation, the less dissolves. The host lies 108 meV per atom above its competing phases of other formulas, and is taken as level with them for the chemical potentials, which is a convention: setting them by the host and some of those phases could move a heat by many times that much.", "With the Pt on Fe, relaxing moves the nearest atoms: 3 N by 0.19 Å outwards on average. The Pt ends 0.13 Å off the site, and as nearest neighbours has 3 N at 2.08 to 2.17 Å. By the cell's stress and the host's bulk modulus, each atom of Pt would swell the crystal by 7.9 Å³, or 78% of a mean atom's volume. For the fixed cell's strain, 0.03 eV has been taken off its energy there. For a large misfit, larger cells changed the heats by up to 0.2 eV in our three tests, and may change them by more. The Pt has next to no moment. It changes the crystal's net moment by +3.57 μB.", "On Fe the Pt would change the volume by +6.9 Å³, has next to no moment, and has 3 N at 2.17 to 2.22 Å. On N1 it would change the volume by +18.7 Å³, ends 0.79 Å off the site, has a moment of 0.13 μB along the host's, and has 6 Fe at 2.28 to 2.56 Å. On N2 it would change the volume by +20.7 Å³, ends 0.54 Å off the site, has a moment of 0.17 μB along the host's, and has 6 Fe at 2.30 to 2.52 Å.", "No site between the atoms was calculated. Each cell was relaxed again after the Pt had been pushed 0.3 Å off its place, so that no symmetry could hold it. That lowered the cell's energy by 0.55 eV for the lone Pt on N1 and 0.07 eV for the lone Pt on N2, and the results above are for those forms. A lower form may still have been missed. Zero-point motion and the entropy of vibrations are left out.", "The remaining notes are on the crystal's structure and ground state.", "The magnetic order is undecided, since the lowest states are too close to rank with confidence.", "In its magnetic order, a distortion strains the crystal by up to 2.9% and shifts atoms by up to 0.07 Å, which is averaged out in the structure that is given."]}, "run_times": {"this_property": ["Choice of a supercell: 3 s on 16 vCPUs (AMD EPYC).", "r²SCAN single point, 21 runs (spin-polarised): from 16 s (9 atoms, 1,536 k-points) to 19 min (72 atoms, 192 k-points) on 16 vCPUs, summing to 94 min.", "r²SCAN relaxation in a fixed cell, 14 runs (72 atoms, 3×3×3 k-mesh, spin-polarised): from 55 s (6 steps) to 18 min (9 steps) on 16 vCPUs, summing to 89 min.", "Together these used 49 vCPU-hours.", "Its runs, timed or not, include those on the perfect crystal, but not any shared ones behind its elements' energies and its competing phases."]}}